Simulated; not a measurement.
{"formula": "TaFeSb", "space_group": "F-43m", "property": "Seebeck coefficient against doping and temperature", "of": {"carriers": "holes"}, "method": {"name": "Boltzmann equation at a constant relaxation time, on HSE06's bands with spin–orbit coupling", "program": "The DFT code and BoltzTraP2 26.3.1", "known_error": "In our only tests with gaps over 1 eV in r²SCAN, on three oxides and TiCoSb, whose gaps reach 2.2 eV, it fell short of all 14 measured coefficients, typically by a third. Our tests had bands that were fitted to HSE06's levels at fewer k-points."}, "notes": ["In an intermetallic compound of a transition metal, HSE06 can make the gap far too wide.", "Each mass is that of one parabolic band with as many holes and the same conductivity or Seebeck coefficient.", "While one sign of carrier conducts, the coefficient depends on how the relaxation time changes with energy, and not on its length. The second set of values has scattering in proportion to the density of states, which in doped crystals missed measurements by more, nearly always falling short, and sometimes had the wrong sign.", "Doping only moves the Fermi level in the static crystal's bands, which is crude at 10²¹ per cm³. Phonon drag and polarons are left out, and whether the crystal can be so doped or so heated isn't calculated."], "caution": "Some of these results are doubtful; see the notes after them.", "structure": {"cell": {"a": 5.914}, "sites": [["Ta", "4a", 0, 0, 0], ["Fe", "4c", 0.25, 0.25, 0.25], ["Sb", "4b", 0.5, 0.5, 0.5]], "relaxed_in": "r²SCAN", "starting_structure": "a calculated one from the Alexandria database"}, "values": {"net_doping_per_cm3": [1e+18, 1e+19, 1e+20, 1e+21], "seebeck_coefficient_microvolt_per_K": {"300 K": [664, 466, 270, 102], "600 K": [753, 555, 358, 173], "900 K": [808, 611, 413, 223]}, "seebeck_coefficient_with_scattering_by_density_of_states_microvolt_per_K": {"300 K": [619, 421, 227, 69], "600 K": [701, 503, 306, 123], "900 K": [743, 551, 353, 163]}, "conductivity_over_relaxation_time_1e18_per_ohm_m_s": {"300 K": [0.029, 0.29, 2.9, 29], "600 K": [0.028, 0.28, 2.8, 28], "900 K": [0.027, 0.27, 2.6, 26]}, "undoped_seebeck_coefficient_microvolt_per_K": {"900 K": -147}, "undoped_seebeck_coefficient_with_scattering_by_density_of_states_microvolt_per_K": {"900 K": -752}, "undoped_conductivity_over_relaxation_time_1e18_per_ohm_m_s": {"900 K": 0.0011}, "undoped_carriers_of_each_sign_per_cm3": {"900 K": 1.7e+16}, "fermi_level_below_the_valence_band_top_eV": {"300 K": [-0.13, -0.07, -0.01, 0.09], "600 K": [-0.32, -0.2, -0.08, 0.07], "900 K": [-0.54, -0.36, -0.18, 0.02]}, "conductivity_mass_in_electron_masses": {"300 K": [0.97, 0.97, 0.97, 0.97], "600 K": [0.99, 1.0, 1.0, 1.0], "900 K": [1.1, 1.1, 1.1, 1.1]}, "seebeck_mass_in_electron_masses": {"300 K": [3.7, 3.7, 3.7, 3.7], "600 K": [3.7, 3.7, 3.7, 3.8], "900 K": [3.8, 3.8, 3.8, 3.9]}, "highest_power_factor_over_relaxation_time_1e10_W_per_m_K2_s": {"300 K": 31, "600 K": 83, "900 K": 130}, "doping_at_that_power_factor_per_cm3": {"300 K": 6e+20, "600 K": 1e+21, "900 K": 1e+21}, "seebeck_coefficient_at_that_power_factor_microvolt_per_K": {"300 K": 133, "600 K": 173, "900 K": 223}, "gap_of_these_bands_eV": 1.57}, "ground_state": {"method": "r²SCAN", "program": "dft", "energy_above_hull_meV_per_atom": 0, "magnetic_order": "none"}, "notes_on_the_results": {"notes": ["HSE06's levels were calculated at every k-point. A rough fit to them, from r²SCAN's bands, served only to choose the first of those k-points.", "The bands have a gap of 1.57 eV, against a gap of 1.04 eV in r²SCAN with spin–orbit coupling.", "Within 0.3 eV of their top, the valence bands have maxima at L (4 valleys, shared by 2 bands) and at W (6 valleys, in one spin–orbit branch, 0.30 eV lower). Valleys with a barrier of under 15 meV between them count as one. Where the coupling parts the spins, a valley that is named for a point may lie beside it. Where two bands cross, the interpolation can make the crossing look like a valley.", "The sums count the calculated bands' states within 1.2 eV of the band edges, with BoltzTraP2's limit on the Fermi function's argument (fd._FD_XMAX) set to 60. For the second set, our script finds the mean squared velocity at each energy in bins of 0.005 meV, on up to eight randomly shifted k-meshes.", "BoltzTraP2 interpolated the bands from 138 k-points that symmetry leaves distinct, and misses further points near the edges by about 1 meV. As a check, the sums were repeated with those further points in the interpolation, with other random shifts. That changes the given tables of Seebeck coefficients and conductivities by 1% or less, with a coefficient's size taken as at least 86 μV/K and at most 500.", "The undoped values hang on the gap, and the coefficient above all on the assumption that electrons and holes have the same relaxation time. At 900 K they hold only for a perfect crystal, since a real one's defects can outnumber so few carriers. At 300 and 600 K so few carriers cross the gap that they aren't given.", "The highest power factor is sought among the dopings of 10¹⁷ to 10²¹ per cm³ that give the coefficient the carriers' own sign, and leave the Fermi level within 0.5 eV of the gap. At 600 and 900 K it is still rising at one of those limits.", "The remaining notes are on the crystal's structure and ground state.", "Without spin–orbit coupling, a narrow gap in r²SCAN of a compound of Sb, Te, Hg or Tl can be too wide as well as too narrow."]}, "run_times": {"this_property": ["r²SCAN+SOC single point with band energies, 6 runs (3 atoms, 6×6×6 k-mesh): from 9 s (bands at 10 k-points) to 22 s (bands at 78 k-points) on 4 vCPUs (Intel Xeon), summing to 78 s.", "Gaussian-process model of a hybrid's correction to the bands, 4 runs: 1 to 2 s each on 4 vCPUs (AMD EPYC), summing to 5 s.", "HSE06+SOC single point with band energies, 3 runs (3 atoms, 5×5×5 k-mesh, light settings): from 36 s (bands at 20 k-points) to 48 s (bands at 28 k-points) on 16 vCPUs (Intel Xeon), summing to 2.1 min.", "HSE06+SOC single point with band energies, 3 runs (3 atoms, 5×5×5 k-mesh, light settings): from 35 s (bands at 4 k-points) to 3.8 min (bands at 169 k-points) on 16 vCPUs (Intel Xeon), summing to 5.1 min.", "BoltzTraP2, band interpolation and Boltzmann transport, 2 runs (3 atoms, 12 bands): 29 s (138 irreducible k-points) and 39 s (178 irreducible k-points) on 4 vCPUs (AMD EPYC).", "BoltzTraP2, band interpolation and search for valleys (3 atoms, 12 bands, 138 irreducible k-points): 7 s on 4 vCPUs (AMD EPYC).", "Together these used 2.1 vCPU-hours."]}}